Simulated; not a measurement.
{"formula": "Sc6GaAs2", "space_group": "P-62m", "property": "Bader charges", "method": {"name": "r²SCAN, with Bader's analysis of the density", "program": "our DFT code", "known_error": "In our tests on over 100 crystals, our DFT code's and VASP's mean charges of an element differed by 0.01 e in the median, and by about 0.3 e at most, in perchlorates, where our DFT code's match a calculation with all the electrons."}, "notes": ["A Bader charge is not an oxidation state: in a salt it's usually smaller, and in an alloy it also counts how the atoms share the space.", "Our own script averages the atoms' charges, and gives any maximum of the density on a bond between two like atoms of a non-metal or metalloid to those atoms.", "Electrons between the atoms, as in an electride, count as an atom's unless the density has a maximum there.", "The remaining notes are on the crystal's structure and ground state.", "r²SCAN can give a metal moments that are too large, or that the real one lacks, and can choose the wrong order."], "values": {"mean_charges_e": {"Sc": 1.23, "Ga": -2.89, "As": -2.25}, "mean_basin_volumes_Å3": {"Sc": 14.1, "Ga": 34.4, "As": 33.3}}, "structure": {"cell": {"a": 7.283, "c": 4.045}, "sites": [["Sc", "3f", 0.4126, 0, 0], ["Sc", "3g", 0.7493, 0, 0.5], ["Ga", "1a", 0, 0, 0], ["As", "2d", "1/3", "2/3", 0.5]], "relaxed_in": "r²SCAN", "starting_structure": "a calculated one from the Alexandria database"}, "ground_state": {"method": "r²SCAN", "program": "our DFT code", "energy_above_hull_meV_per_atom": 21, "magnetic_order": "ferromagnetic"}, "run_times": {"this_property": ["Our DFT code, r²SCAN single point with Bader charges (9 atoms, 576 k-points, spin-polarised): 2.3 min on 4 vCPUs (AMD EPYC)."]}}